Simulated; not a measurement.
{"formula": "Ba4Nb2O9", "space_group": "P6_3/m", "property": "surface energy and band edges", "of": {"face": "(1 0 -1 4)", "termination": "3 O, with NbO2 at 0.45 Å beneath it as cut"}, "method": {"name": "r²SCAN on a slab, with HSE06 for the band edges that are marked so", "program": "dft", "known_error": "In our tests on ten faces, ionisation energies were on average 0.4 eV off in HSE06 and 0.8 in r²SCAN, and up to 1.1 and 1.7 too low (MgO), and seven faces' affinities 0.3 and 0.4 eV off on average, and up to 0.9 and 1.2; the surface energy is untested."}, "notes": ["The band edges are the crystal's own, and leave out the face's states in the gap.", "The cut parts a slightly buckled plane of atoms, and a face that ends in the whole plane can have very different values.", "The cut breaks 15.9 Ba–O (2.63 to 3.35 Å) and 3.7 Nb–O (2.17 Å) bonds per nm², for the two new faces together.", "The slab is bare and stoichiometric. A learned potential (PET-OMat) chose its cut and starting positions, from which r²SCAN relaxed it, with its middle held. A reconstruction may have been missed.", "The remaining notes are on the crystal's structure and ground state.", "In a wide-gap oxide of Ti, V, Nb, Ta, Mo or W, the gap in r²SCAN is typically 0 to 15% below the measured edge of absorption, by our tests."], "caution": "Some of these results are doubtful; see the notes after them.", "values": {"surface_energy_J_per_m2": 0.65, "ionisation_energy_eV": 5.16, "electron_affinity_eV": 1.04, "ionisation_energy_hse06_eV": 5.87, "electron_affinity_hse06_eV": 0.72, "gap_at_face_eV": 2.85, "filled_surface_states_above_valence_top_eV": 0.27, "empty_surface_states_below_conduction_bottom_eV": 1.01, "tensile_surface_stress_averaged_over_directions_N_per_m": 0.6, "outer_atoms_move_out_from_slab_middle_A": {"O": {"least": -0.9, "greatest": -0.37}}}, "structure": {"cell": {"a": 6.09, "c": 16.548}, "sites": [["Ba", "2a", 0, 0, 0.25], ["Ba", "2b", 0, 0, 0], ["Ba", "4f", "1/3", "2/3", 0.1352], ["Nb", "4f", "1/3", "2/3", 0.6591], ["O", "6h", 0.4731, 0.0431, 0.25], ["O", "12i", 0.1102, 0.3554, 0.6088]], "relaxed_in": "r²SCAN", "starting_structure": "a calculated one from the Materials Project", "slab": {"atoms": 180, "thickness_A": 19.5, "surface_cell": {"a": 6.09, "b": 26.81, "gamma": 90.0}}}, "ground_state": {"method": "r²SCAN", "program": "dft", "energy_above_hull_meV_per_atom": 0, "magnetic_order": "none"}, "notes_on_the_results": {"notes": ["Relaxing moves O atoms by up to 1.8 Å, so the values are of a face that has rearranged, and may no longer end as it was cut.", "The gap at the face isn't converged with thickness: a thinner slab's is at most 2.41 eV."]}, "run_times": {"this_property": ["The learned potential PET-OMat, first guess at the structure, which DFT may not use (30 atoms): 9 s on 4 vCPUs (AMD EPYC).", "The learned potential PET-OMat, screening and relaxations of candidate slabs, 4 runs: from 2.5 min (at most 128 atoms, 1 face) to 17 min (at most 128 atoms, 11 faces) on 16 vCPUs, summing to 32 min.", "r²SCAN relaxation in a fixed cell, 6 runs (cell with vacuum): from 3.1 min (60 atoms, 3 k-points, 8 steps) to 51 min (180 atoms, 3 k-points, 12 steps) on 16 vCPUs, summing to 1.7 h.", "r²SCAN single point, 9 runs: from 23 s (60 atoms, 16 k-points) to 11 min (180 atoms, 4 k-points, cell with vacuum) on 16 vCPUs, summing to 24 min.", "r²SCAN single point, 3 runs: from 38 s (30 atoms, 40 k-points) to 79 s (60 atoms, 2 k-points, cell with vacuum) on 4 vCPUs, summing to 2.6 min.", "r²SCAN single point with band energies, 3 runs (cell with vacuum): from 5.2 min (90 atoms, 8 k-points, bands at 14 k-points) to 30 min (180 atoms, 4 k-points, bands at 11 k-points) on 16 vCPUs (AMD EPYC), summing to 43 min.", "r²SCAN single point with band energies, 2 runs (30 atoms, bands at 1 k-point): 25 s (18 k-points) and 32 s (32 k-points) on 4 vCPUs (Intel Xeon).", "HSE06 single point with band energies (30 atoms, 18 k-points, bands at 1 k-point): 96 s on 16 vCPUs (AMD EPYC).", "HSE06 single point (120 atoms, 2 k-points, cell with vacuum): 60 min on 32 vCPUs (AMD EPYC).", "HSE06 single point, 2 runs (60 atoms, cell with vacuum): 13 min (2 k-points) and 29 min (4 k-points) on 16 vCPUs.", "Together these used 97 vCPU-hours.", "These runs were for 3 cuts of its faces together."]}}